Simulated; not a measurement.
{"formula": "C7H7CoNO6", "space_group": "C2/c", "property": "refractive index and optical absorption", "method": {"name": "r²SCAN+rVV10 by independent particles, moved to HSE06's gap, without excitons, local fields, phonons or spin–orbit coupling", "program": "dft", "known_error": "We have no test on magnets, and in our tests on 54 other crystals with direct gaps over 1.2 eV, it missed the refractive index measured below the gap by 3% on average."}, "notes": ["The onsets share the error of HSE06's gap. In our tests on 44 magnetic insulators of 3d metals, HSE06 missed the measured gap, mostly an edge of absorption, by 0.7 eV on average, and was usually too wide.", "Coordinates of k are in the reciprocal axes of the conventional cell.", "The remaining notes are on the crystal's structure and ground state.", "Without a U, the gap in r²SCAN+rVV10 of a compound with moments on an open d shell can be several times too narrow.", "r²SCAN+rVV10 can choose the wrong magnetic order, or give one to a crystal that really has none."], "caution": "Some of these results are doubtful; see the notes after them.", "structure": {"cell": {"a": 9.773, "b": 11.949, "c": 7.216, "beta": 105.64}, "sites": [["N", "4e", 0, 0.1544, 0.25], ["H", "4e", 0, 0.8301, 0.25], ["H", "8f", 0.0656, 0.3966, 0.6109], ["H", "8f", 0.1132, 0.2718, 0.5975], ["H", "8f", 0.2029, 0.1454, 0.2187], ["Co", "4e", 0, 0.3354, 0.25], ["C", "4e", 0, 0.9208, 0.25], ["C", "8f", 0.1141, 0.0966, 0.2357], ["C", "8f", 0.1201, 0.0198, 0.7401], ["C", "8f", 0.2459, 0.4224, 0.2643], ["O", "8f", 0.0358, 0.3252, 0.5451], ["O", "8f", 0.1306, 0.4764, 0.2215], ["O", "8f", 0.253, 0.1796, 0.6908]], "relaxed_in": "r²SCAN+rVV10", "starting_structure": "a measured one from the Crystallography Open Database"}, "values": {"refractive_index_at_long_wavelengths": 1.72, "electronic_permittivity": 2.97, "refractive_index_at_589_nm": 1.76, "refractive_index_at_589_nm_by_polarisation": {"perpendicular to the ab plane": 1.51, "along b": 1.86, "along a": 1.88}, "birefringence_at_long_wavelengths": 0.328, "birefringence_at_589_nm": 0.365, "abbe_number": 26, "onset_of_direct_absorption_at_1_per_μm_eV": 3.77, "onset_above_band_gap_eV": 0.03, "onset_of_direct_absorption_at_10_per_μm_eV": 3.88, "direct_absorption_at_589_nm_per_μm": 0, "efficiency_of_an_ideal_solar_cell_0.5_μm_thick_by_direct_absorption_percent": 0.3}, "ground_state": {"method": "r²SCAN+rVV10", "program": "dft", "energy_above_hull_meV_per_atom": 146, "magnetic_order": "antiferromagnetic"}, "notes_on_the_results": {"notes": ["Every transition is moved up by 1.97 eV, which makes the least direct gap 3.77 eV, as in HSE06. The band gap in HSE06 is 3.75 eV, and without phonons nothing is absorbed between the two.", "The transition across r²SCAN+rVV10's least direct gap, at a point near k = (0.47, 0, −0.46), is weak: its Kane energy 2|p|²/m is 0.05 eV, as a mean over polarisations. No transition at that point up to 3.0 eV higher has a mean Kane energy of 1 eV.", "Some polarisation reaches 1 per μm at 3.77 eV, and at 3.93 eV all of them do, a spread of 0.15 eV. The first polarisation lies along a and the last perpendicular to the ab plane, 88° apart.", "Up to 11 eV, the mean ε₂, smoothed, has 6 peaks, of which the lowest in energy and the most prominent are 1.3 at 4.0 eV, 5.0 at 6.8 eV, 3.4 at 7.5 eV and 2.0 at 8.7 eV.", "The shift exceeds the gap that it corrects, so the strength of the absorption near the edge is uncertain. Where that absorption is strong, the index is uncertain too, even at long wavelengths. In a magnet one shift for all transitions is crude, and those within an ion's own shell, which colour many such crystals, are missing. Local fields would lower the index and the absorption most for light polarised perpendicular to its layers. In our tests on four layered semiconductors, that index less the one within the layers was 0.2 to 0.6 too high, so a large birefringence may be half the real one, and a small one many times too small or of the wrong sign."]}, "run_times": {"this_property": ["HSE06 single point with band energies (44 atoms, 3×3×3 k-mesh, bands at 7 k-points, spin-polarised): 2.7 min on 16 vCPUs (AMD EPYC).", "r²SCAN+rVV10 single point with independent-particle optics, 2 runs (44 atoms, 96 k-points, spin-polarised): 1.8 min (1 k-point for the optics, 67 empty bands) and 20 min (112 empty bands) on 16 vCPUs (AMD EPYC).", "Together these used 6.4 vCPU-hours."]}}